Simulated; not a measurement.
{"formula": "Mo2SeS3", "space_group": "P3m1", "property": "orbital make-up of the electronic states", "method": {"name": "r²SCAN+rVV10, with Löwdin's projections of the states", "program": "our DFT code", "known_error": "In our tests on 61 crystals, our DFT code and VASP agreed within 0.05 eV on a centre and 1 point on a share nine times in ten, but another choice of orbitals often changes a share by 10 to 60% of itself, and typically moves a centre by 0.1 eV, or by 0.3 for an early metal's d and 0.7 for a metal's p."}, "notes": ["Our DFT code projects the states on free atoms' orbitals, made orthogonal by Löwdin's method, and our own script averages over energy, so counts and shares are approximate.", "A shell's centre is the mean energy of the middle 80% of its filled states, over all its element's atoms, and its marks are the means around their 10% and 90% points. Its count includes its share of the bonds, so a formally empty shell has one too.", "Energies are from the valence-band top, and states are counted down to −17 eV. A shell may have gaps between its marks, so its centre is a mean and needn't be a level. Weight in a distant band can pull a mark far out, and the centre too.", "The shares of the highest filled and the lowest empty state are means over any states that are degenerate with them. Those within 0.3 eV can differ, since a flatter band nearby can outweigh that state.", "The rest of the states lies in shells that aren't named, such as most elements' outer s, or in no orbital, as between the atoms. Most metals' empty p shells aren't projected on, so their neighbours' counts and shares take in part of that weight.", "These states are calculated without spin–orbit coupling, which would split Se 4p."], "caution": "The crystal's structure or ground state is in some doubt; see the notes after the results.", "values": {"filled_shells": {"Mo 4d": {"electrons_per_atom": 5.2, "centre_eV": -3.55, "lower_mark_eV": null, "upper_mark_eV": -1.1}, "Se 4p": {"electrons_per_atom": 4.2, "centre_eV": -3.67, "lower_mark_eV": -6.1, "upper_mark_eV": -1.6}, "S 3p": {"electrons_per_atom": 4.3, "centre_eV": -3.95, "lower_mark_eV": -6.2, "upper_mark_eV": -1.8}}, "shares_within_0.3_eV_of_the_valence_band_top_percent": {"Mo 4d": 55, "S 3p": 37, "Se 4p": 2, "the rest": 6}, "shares_within_0.3_eV_of_the_conduction_band_bottom_percent": {"Mo 4d": 69, "S 3p": 19, "Se 4p": 5, "the rest": 7}, "shares_of_the_highest_filled_state_percent": {"Mo 4d": 58, "S 3p": 33, "Se 4p": 3, "the rest": 6}, "shares_of_the_lowest_empty_state_percent": {"Mo 4d": 81, "S 3p": 12, "the rest": 7}}, "structure": {"cell": {"a": 3.205, "c": 12.596}, "sites": [["Mo", "1a", 0, 0, 0], ["Mo", "1b", "1/3", "2/3", 0.4899], ["Se", "1a", 0, 0, 0.6252], ["S", "1a", 0, 0, 0.3682], ["S", "1b", "1/3", "2/3", 0.1228], ["S", "1b", "1/3", "2/3", 0.8773]], "relaxed_in": "r²SCAN+rVV10", "starting_structure": "a calculated one from the Materials Project"}, "ground_state": {"method": "r²SCAN+rVV10", "program": "our DFT code", "energy_above_hull_meV_per_atom": 7, "magnetic_order": "none"}, "notes_on_the_results": {"notes": ["Part of Mo 4d lies far down, among the s bands, which pull its lower mark down to −8.6 eV, so that isn't given as a value.", "The remaining notes are on the crystal's structure and ground state.", "An estimate puts this formula's other structure higher. It rests on a stored DFT result in our DFT code's r²SCAN, shifted by a fit to the scale of our DFT code's r²SCAN+rVV10. Only the shift depends on a structure that a learned potential relaxed.", "At its size, the gap in r²SCAN+rVV10 is typically 20 to 40% too narrow, by our tests, and can be under half the real one."]}, "run_times": {"this_property": ["Our DFT code, r²SCAN+rVV10 single point with density of states (6 atoms, 363 k-points, 2,000-point k-mesh for the density of states): 9 s on 16 vCPUs (AMD EPYC)."]}}